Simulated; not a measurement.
{"formula": "La3ZnGe3", "space_group": "Imm2", "property": "relaxed structure and formation energy", "method": {"name": "r²SCAN", "program": "dft", "known_error": "On alloys and other crystals with few anions or none in our tests, it missed measured formation enthalpies by 0.05 eV per atom and volumes by 1.5% on average. Its competing phases and elements may have used any of our builds. Put on one zero, their energies agreed within 0.13 meV per atom in nine of ten, but about one magnetic run in fifty ended in another state."}, "notes": ["A learned potential took the relaxation's first steps, and DFT finished it. No distortion of lower symmetry was looked for, except any that an order of spins or orbitals brings, so the crystal may be unstable against one.", "The hull is built from a list of measured and predicted phases of these elements, in the same method. Most of those were relaxed by a learned potential and then loosely by DFT, which in a few left the potential's cell as it was.", "The states at the Fermi level are averaged over about 0.1 eV.", "A label such as La1 counts that element's sites, in the structure's order.", "The formation energy is relative to double hcp La, hcp Zn and diamond Ge.", "Our list of phases has no other structure of this formula, so none was compared.", "r²SCAN can give a metal moments that are too large, or that the real one lacks, and can choose the wrong order."], "caution": "Some of these results are doubtful; see the notes after them.", "structure": {"cell": {"a": 4.167, "b": 4.506, "c": 18.975}, "sites": [["La", "2a", 0, 0, 0], ["La", "2a", 0, 0, 0.3697], ["La", "2b", 0, 0.5, 0.6814], ["Zn", "2b", 0, 0.5, 0.2518], ["Ge", "2a", 0, 0, 0.5414], ["Ge", "2a", 0, 0, 0.8228], ["Ge", "2b", 0, 0.5, 0.1232]], "relaxed_in": "r²SCAN", "before_relaxation": {"source": "a calculated one from the Alexandria database", "space_group": "Imm2", "cell": {"a": 4.191, "b": 4.504, "c": 19.005}, "sites": [["La", "2a", 0, 0, 0], ["La", "2a", 0, 0, 0.3676], ["La", "2b", 0, 0.5, 0.6793], ["Zn", "2b", 0, 0.5, 0.2509], ["Ge", "2a", 0, 0, 0.5375], ["Ge", "2a", 0, 0, 0.8242], ["Ge", "2b", 0, 0.5, 0.1213]]}}, "values": {"formation_energy_eV_per_atom": -0.846, "energy_above_hull_meV_per_atom": 37, "cohesive_energy_eV_per_atom": 4.4, "band_gap_eV": 0.0, "states_at_fermi_level_per_eV_per_atom": 0.44, "unenhanced_sommerfeld_coefficient_mJ_per_K2_per_mol_of_atoms": 1.04, "density_g_per_cm3": 6.52, "volume_Å3_per_atom": 25.45, "magnetic_order": "antiferromagnetic", "kind_of_order_is_decided_in_this_method": false, "net_moment_μB_per_formula_unit": 0.0, "dimensions_of_bonding": 3, "is_polar": true, "nearest_neighbours_Å": {"Zn–Ge": 2.44, "Ge–Ge": 2.6, "La–Ge": 3.17, "La–Zn": 3.18}, "neighbours": {"La1": "7 Ge (4 at 3.17, 2 at 3.25 and 1 at 3.36 Å) and 6 La (4 at 3.94 and 2 at 4.02 Å)", "La2": "2 Zn at 3.18 Å, 5 Ge (4 at 3.20 and 1 at 3.26 Å) and 4 La at 3.94 Å", "La3": "8 Ge (4 at 3.26, 2 at 3.48 and 2 at 3.50 Å), 4 Zn at 3.35 Å and 6 La (2 at 4.02, 2 at 4.14 and 2 at 4.17 Å)", "Zn": "3 Ge (1 at 2.44 and 2 at 2.48 Å) and 6 La (2 at 3.18 and 4 at 3.35 Å)", "Ge1": "2 Ge at 2.60 Å (107° apart) and 7 La (4 at 3.17, 1 at 3.26 and 2 at 3.48 Å)", "Ge2": "2 Zn at 2.48 Å (114° apart) and 7 La (4 at 3.20, 1 at 3.36 and 2 at 3.50 Å)", "Ge3": "1 Zn at 2.44 Å, 2 Ge at 2.60 Å and 6 La (2 at 3.25 and 4 at 3.26 Å)"}, "lowest_mixture_of_other_formulas": [{"formula": "LaGe", "space_group": "Cmcm", "share_of_atoms": 0.571, "formation_energy_eV_per_atom": -0.942, "structure_is_from": "the Materials Project"}, {"formula": "LaZnGe", "space_group": "P6_3/mmc", "share_of_atoms": 0.429, "formation_energy_eV_per_atom": -0.802, "structure_is_by_analogy": true}], "energy_above_that_mixture_meV_per_atom": 37}, "notes_on_the_results": {"notes": ["The relaxed crystal is itself among the listed phases, one from Alexandria.", "The magnetic order is undecided, since the lowest states are too close to rank with confidence."]}, "run_times": {"relaxation_and_ground_state": ["The learned potential PET-MAD, first guess at the structure, which DFT may not use (7 atoms): 15 s on 4 vCPUs (AMD EPYC).", "r²SCAN single point, 6 runs (7 atoms): from 14 s (240 k-points, light settings) to 35 s (240 k-points, spin-polarised, light settings) on 4 vCPUs (AMD EPYC), summing to 2.5 min.", "r²SCAN single point, 12 runs (spin-polarised): from 14 s (14 atoms, 96 k-points, light settings) to 80 s (28 atoms, 120 k-points, light settings) on 16 vCPUs (AMD EPYC), summing to 6.2 min.", "r²SCAN relaxation (7 atoms, 200 k-points, spin-polarised, 6 steps): 23 s on 16 vCPUs (AMD EPYC).", "r²SCAN single point with band energies (14 atoms, 256 k-points, bands at 156 k-points, spin-polarised): 85 s on 16 vCPUs (AMD EPYC).", "Together these used 2.3 vCPU-hours."]}}